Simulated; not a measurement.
{"property": "hyperfine couplings of a paramagnetic defect, as ESR and ENDOR would see them", "host": "θ-Al₂O₃", "formula": "Al2O3", "defect": "an interstitial H next to an interstitial H", "symbol": "H_i–H_i", "charge": -1, "spin_S": "1/2", "method": "Every coupling is calculated by DFT, and not measured, in the plane-wave PAW program VASP 6.6.1 (a patched build), with the tensors as in Szász, Hornos, Marsman and Gali (Phys. Rev. B 88, 075202). Each is under its method's name: the screened hybrid HSE06; DD-PBE0, an unscreened hybrid with a share of 1/ε∞ = 0.332 of exact exchange (with ε∞ from r²SCAN in our DFT code); the meta-GGA r²SCAN; or the GGA PBEsol. With less exact exchange a trapped carrier tends to spread further. The cell has 190 sites, on r²SCAN's lattice from our DFT code, with the Γ point alone, a cutoff of 400 eV and the PAW files Al_GW, H and O. The starting structure and the spin came from an earlier search over sites, shapes and spins, in r²SCAN and HSE06 in our DFT code. HSE06 relaxed it at that spin, aiming at forces under 0.05 eV/Å. Each method was then made self-consistent at that one structure and spin, from HSE06's orbitals. The contact term includes VASP's perturbative term for the core's polarisation at O, which VASP finds with a GGA's potential in every method. It leaves out the frozen core's polarisation at Al. The calculation is scalar-relativistic, with no spin–orbit coupling, and so has no g shift and no orbital term. It has no vibrations either. Nuclear spins, moments and abundances are from EasySpin's table, after Stone (IAEA INDC(NDS)-0658 and 0650).", "lab_check": "For nuclei other than transition-metal guests' own, the method passed its check against 73 measured couplings of 45 centres: HSE06's median error in a coupling's size was 7%, with 65 within 30%. DD-PBE0's was 7%, r²SCAN's 10% and PBEsol's 19%. HSE06's median error in 16 measured quadrupole couplings' sizes was 8%, and 58 of 71 centres had the point group of their source's model. Signs weren't checked, and many of the measured values were read from abstracts or from others' tables. Another 8 measured centres have no finished calculation.", "known_error": "In tests in HSE06 on a few centres, the largest coupling of the atom with the most spin changed by up to 7% in a cell twice as large (5 centres, in SiC, AlN, Si₃N₄ and HfO₂), by up to 3% with a higher cutoff and finer grids (9 centres), and by under 1% when relaxed further (10). In the first two of those tests, weaker couplings changed by up to 11% and 6%. All of those were at the Γ point. For five more centres in smaller cells of InGaZnO₄, In₂O₃ and ZnO, three of them at a mean-value point, the higher cutoff and finer grids changed none by over 4%. In narrower gaps the spin reaches further, and the errors are larger: for Se⁺ in Si, in PBEsol, 512 sites on a mesh changed the nearest Si's coupling by about 20%, and a weaker one by over a factor of two. Each PAW file was tested on a few small radicals or free ions, against all-electron X2C in PySCF in the same functional, with the coupling's operator by our own code. Each isotope below has VASP's error in a for the worst test with s-like spin, and for the worst with pure p or d spin, whose a comes from polarisation alone, where there was such a test. Those errors are percentages of the all-electron HSE06 value, and a positive one lies on the side away from zero. With p or d spin, much of r²SCAN's and PBEsol's difference from HSE06 in a is this error in the core's treatment, so b and the atoms' spins compare the functionals more fairly. The field gradients weren't tested in that way. Quadrupole couplings of B, Zn, Ga, Ge and In may be somewhat off. Searching 61 defects again, with three times the random moves, found a lower state at 7 of their 183 stable charges (4%).", "definitions": "Couplings are for H = S·A·I, with the state's whole spin S, and include the sign of the isotope's magnetic moment. The isotropic part a is the contact term. The axial part b is half of the dipolar principal value of largest size, so an axial tensor has a + 2b along its axis and a − b across it. At g = 2, 28.0 MHz splits a line by 1 mT. Vzz is the electric field gradient's principal value of largest size, and η is |Vxx − Vyy|/|Vzz|. In the methods other than HSE06, b and Vzz are from the principal values whose axes lie nearest to HSE06's. An atom's spin is the net spin, in electrons, of all the space that is nearer to it than to any other atom, so a vacancy's is shared among its neighbours. The parts by angular momentum are those within its PAW sphere, which misses much of a diffuse orbital and can take in some of a neighbour's. Places are in Å from the defect's middle. They and the axes are in the Cartesian frame of the primitive cell below. A small v is a vacancy.", "notes": ["In the search this charge was never the lowest, at any Fermi level in the gap, so it would be seen only out of equilibrium, as after light or irradiation.", "The quadrupole coupling of Al may be somewhat too small, through its PAW file."], "structure_in_HSE06": {"in_words": "One H lies between the sites, with 1 O at 1.50 Å. One H lies between the sites, with 2 Al at 1.62 to 1.63 Å. Those two atoms are 2.18 Å apart.", "atoms_as_element_x_y_z_spin": ["H 0.40 -0.70 0.74 0.52", "H -0.40 0.70 -0.74 0.00", "O -1.10 -0.79 0.74 0.22", "Al -1.35 -0.57 -1.07 0.00", "Al -1.33 2.01 -1.02 0.00", "Al 1.80 0.66 1.15 0.03", "Al 1.78 -2.13 1.15 0.03", "O 1.67 0.74 -0.60 0.04", "O -2.52 0.73 -1.40 0.00", "O -1.07 2.22 0.74 0.00", "O -0.07 -0.78 -2.38 0.00", "O 0.51 0.74 2.45 0.03", "O -0.07 2.22 -2.37 0.00", "O 1.46 -2.21 -0.58 0.04", "O 0.51 -2.22 2.45 0.02", "Al -1.34 0.75 1.84 0.00", "O 2.81 -0.75 1.49 0.04", "Al -1.35 -2.23 1.85 0.00"]}, "spin_on_all_atoms_by_element": {"HSE06": {"Al": 0.07, "H": 0.52, "O": 0.41}, "DD-PBE0": {"Al": 0.07, "H": 0.52, "O": 0.41}, "r²SCAN": {"Al": 0.07, "H": 0.51, "O": 0.42}, "PBEsol": {"Al": 0.09, "H": 0.48, "O": 0.43}}, "isotopes": {"¹H": {"I": "1/2", "γ/2π_MHz/T": 42.577, "natural_abundance_percent": 99.9885, "tests_on_radicals": {"with s-like spin": {"all_electron_a_in_HSE06_MHz": 1440, "VASP's_error_percent": {"HSE06": 0, "r²SCAN": 1, "PBEsol": 0}}}}, "¹⁷O": {"I": "5/2", "γ/2π_MHz/T": -5.774, "Q_barn": -0.0256, "natural_abundance_percent": 0.038, "tests_on_radicals": {"with s-like spin": {"all_electron_a_in_HSE06_MHz": -275, "VASP's_error_percent": {"HSE06": 3, "r²SCAN": 15, "PBEsol": 6}}, "with pure p spin": {"all_electron_a_in_HSE06_MHz": -58.8, "VASP's_error_percent": {"HSE06": 5, "r²SCAN": 69, "PBEsol": 19}}, "VASP's_error_in_b_in_HSE06_percent": 2}}, "²⁷Al": {"I": "5/2", "γ/2π_MHz/T": 11.103, "Q_barn": 0.1466, "natural_abundance_percent": 100.0, "tests_on_radicals": {"with s-like spin": {"all_electron_a_in_HSE06_MHz": 640, "VASP's_error_percent": {"HSE06": -1, "r²SCAN": -5, "PBEsol": 0}}, "with pure p spin": {"all_electron_a_in_HSE06_MHz": -118, "VASP's_error_percent": {"HSE06": 4, "r²SCAN": 11, "PBEsol": -4}}, "VASP's_error_in_b_in_HSE06_percent": 0}}}, "about_the_shells": "No symmetry was imposed on the runs. The approximate point group has those of the crystal's operations that keep the nearby atoms within 0.07 Å (0.2 Å in a flexible network, if its bonds match), and the main spins and their couplings within 15%, in HSE06 or on a mesh if one was run. Spins and tensors are averaged over it, since the supercell and its k-point often have less symmetry than the defect. Where they split like nuclei by more than that, the group found is too low. A shell is the nuclei of one element that lie about as far from the defect's middle and whose principal values match within about 5% of the largest, by symmetry or by chance. Its values are their mean, and its place, neighbours and axis are those of one of them. Only the defect's own atoms, those with the most spin and the most strongly coupled are given, and none that lies nearly as close to the defect's image in the next cell. The values are for one frozen structure, whose spin can be gathered on fewer atoms than ESR finds. A real centre that hops or tunnels between like distortions shows their average, and one on another of the host's sites may differ.", "approximate_point_group": "C1", "shells": [{"nucleus": "¹H", "count": 1, "role": "the defect's own and the one with the most spin in HSE06", "place_Å": "0.40 -0.70 0.74", "neighbours": "1 O at 1.50 Å", "spin_on_each_atom": {"HSE06": 0.515, "DD-PBE0": 0.523, "r²SCAN": 0.511, "PBEsol": 0.478}, "spin_in_its_sphere_in_HSE06": {"s": 0.221, "p": 0.008}, "isotropic_a_MHz": {"HSE06": 847, "DD-PBE0": 863, "r²SCAN": 876, "PBEsol": 759}, "axial_b_MHz": {"HSE06": 9.51, "DD-PBE0": 9.56, "r²SCAN": 9.83, "PBEsol": 9.18}, "principal_values_in_HSE06_MHz": [866, 844, 831], "axis_of_b_in_HSE06": "0.96 0.05 0.27"}, {"nucleus": "¹H", "count": 1, "role": "the defect's own", "place_Å": "-0.40 0.70 -0.74", "from_the_nearest_atom_with_the_most_spin_Å": 2.18, "neighbours": "2 Al at 1.62 to 1.63 Å", "spin_on_each_atom": {"HSE06": -0.001, "DD-PBE0": -0.001, "r²SCAN": -0.001, "PBEsol": 0.0}, "isotropic_a_MHz": {"HSE06": 0.04, "DD-PBE0": -0.01, "r²SCAN": -0.7, "PBEsol": 0.23}, "axial_b_MHz": {"HSE06": 4.0, "DD-PBE0": 4.05, "r²SCAN": 3.95, "PBEsol": 3.79}, "principal_values_in_HSE06_MHz": [8.04, -5.44, -2.46], "axis_of_b_in_HSE06": "0.34 -0.63 0.70"}, {"nucleus": "¹⁷O", "count": 1, "place_Å": "-1.10 -0.79 0.74", "from_the_nearest_atom_with_the_most_spin_Å": 1.5, "neighbours": "1 H at 1.50 Å and 3 Al at 1.84 to 1.92 Å", "spin_on_each_atom": {"HSE06": 0.222, "DD-PBE0": 0.223, "r²SCAN": 0.224, "PBEsol": 0.211}, "spin_in_its_sphere_in_HSE06": {"s": 0.016, "p": 0.179}, "isotropic_a_MHz": {"HSE06": -136, "DD-PBE0": -142, "r²SCAN": -144, "PBEsol": -117}, "core's_part_of_a_in_HSE06_MHz": 29.6, "axial_b_MHz": {"HSE06": -36.9, "DD-PBE0": -37.2, "r²SCAN": -37.4, "PBEsol": -34.3}, "principal_values_in_HSE06_MHz": [-210, -99.2, -98.8], "axis_of_b_in_HSE06": "1.00 0.05 -0.02", "quadrupole_coupling_eQVzz/h_MHz": {"HSE06": -0.97, "DD-PBE0": -0.95, "r²SCAN": -1.1, "PBEsol": -1.04}, "η_in_HSE06": 0.84}, {"nucleus": "¹⁷O", "count": 1, "place_Å": "1.46 -2.21 -0.58", "from_the_nearest_atom_with_the_most_spin_Å": 2.26, "neighbours": "3 Al at 1.77 to 1.88 Å", "spin_on_each_atom": {"HSE06": 0.037, "DD-PBE0": 0.037, "r²SCAN": 0.038, "PBEsol": 0.042}, "spin_in_its_sphere_in_HSE06": {"s": 0.004, "p": 0.03}, "isotropic_a_MHz": {"HSE06": -36.3, "DD-PBE0": -36.8, "r²SCAN": -38.4, "PBEsol": -36.0}, "core's_part_of_a_in_HSE06_MHz": 4.61, "axial_b_MHz": {"HSE06": -6.56, "DD-PBE0": -6.51, "r²SCAN": -6.85, "PBEsol": -6.81}, "principal_values_in_HSE06_MHz": [-49.4, -29.8, -29.7], "axis_of_b_in_HSE06": "-0.46 0.63 0.63", "quadrupole_coupling_eQVzz/h_MHz": {"HSE06": 2.96, "DD-PBE0": 2.97, "r²SCAN": 2.78, "PBEsol": 2.71}, "η_in_HSE06": 0.16}, {"nucleus": "¹⁷O", "count": 1, "place_Å": "1.67 0.74 -0.60", "from_the_nearest_atom_with_the_most_spin_Å": 2.34, "neighbours": "3 Al at 1.76 to 1.86 Å", "spin_on_each_atom": {"HSE06": 0.041, "DD-PBE0": 0.04, "r²SCAN": 0.043, "PBEsol": 0.046}, "spin_in_its_sphere_in_HSE06": {"s": 0.004, "p": 0.034}, "isotropic_a_MHz": {"HSE06": -31.1, "DD-PBE0": -31.8, "r²SCAN": -33.4, "PBEsol": -29.7}, "core's_part_of_a_in_HSE06_MHz": 5.35, "axial_b_MHz": {"HSE06": -7.25, "DD-PBE0": -7.17, "r²SCAN": -7.62, "PBEsol": -7.66}, "principal_values_in_HSE06_MHz": [-45.6, -23.9, -23.9], "axis_of_b_in_HSE06": "-0.59 -0.55 0.59", "quadrupole_coupling_eQVzz/h_MHz": {"HSE06": 3.76, "DD-PBE0": 3.8, "r²SCAN": 3.63, "PBEsol": 3.42}, "η_in_HSE06": 0.1}, {"nucleus": "¹⁷O", "count": 1, "place_Å": "2.81 -0.75 1.49", "from_the_nearest_atom_with_the_most_spin_Å": 2.53, "neighbours": "3 Al at 1.76 to 1.83 Å", "spin_on_each_atom": {"HSE06": 0.038, "DD-PBE0": 0.037, "r²SCAN": 0.039, "PBEsol": 0.041}, "spin_in_its_sphere_in_HSE06": {"s": 0.004, "p": 0.029}, "isotropic_a_MHz": {"HSE06": -30.9, "DD-PBE0": -31.1, "r²SCAN": -33.6, "PBEsol": -31.6}, "core's_part_of_a_in_HSE06_MHz": 4.52, "axial_b_MHz": {"HSE06": -6.39, "DD-PBE0": -6.38, "r²SCAN": -6.69, "PBEsol": -6.49}, "principal_values_in_HSE06_MHz": [-43.7, -24.6, -24.5], "axis_of_b_in_HSE06": "0.94 -0.02 0.33", "quadrupole_coupling_eQVzz/h_MHz": {"HSE06": 3.63, "DD-PBE0": 3.63, "r²SCAN": 3.48, "PBEsol": 3.39}, "η_in_HSE06": 0.32}, {"nucleus": "¹⁷O", "count": 1, "place_Å": "0.51 0.74 2.45", "from_the_nearest_atom_with_the_most_spin_Å": 2.24, "neighbours": "4 Al at 1.83 to 2.01 Å", "spin_on_each_atom": {"HSE06": 0.03, "DD-PBE0": 0.029, "r²SCAN": 0.03, "PBEsol": 0.033}, "spin_in_its_sphere_in_HSE06": {"s": 0.003, "p": 0.023}, "isotropic_a_MHz": {"HSE06": -26.2, "DD-PBE0": -26.6, "r²SCAN": -27.8, "PBEsol": -26.3}, "core's_part_of_a_in_HSE06_MHz": 3.64, "axial_b_MHz": {"HSE06": -5.31, "DD-PBE0": -5.3, "r²SCAN": -5.5, "PBEsol": -5.37}, "principal_values_in_HSE06_MHz": [-36.8, -21.0, -20.9], "axis_of_b_in_HSE06": "-0.21 0.59 0.78", "quadrupole_coupling_eQVzz/h_MHz": {"HSE06": -1.03, "DD-PBE0": -1.03, "r²SCAN": -0.96, "PBEsol": -0.94}, "η_in_HSE06": 0.2}, {"nucleus": "²⁷Al", "count": 1, "place_Å": "1.80 0.66 1.15", "from_the_nearest_atom_with_the_most_spin_Å": 2.0, "neighbours": "4 O at 1.76 to 1.83 Å and 1 H at 2.00 Å", "spin_on_each_atom": {"HSE06": 0.032, "DD-PBE0": 0.032, "r²SCAN": 0.03, "PBEsol": 0.035}, "spin_in_its_sphere_in_HSE06": {"s": 0.002, "p": 0.012, "d": 0.013}, "isotropic_a_MHz": {"HSE06": 10.9, "DD-PBE0": 9.09, "r²SCAN": 11.2, "PBEsol": 25.8}, "axial_b_MHz": {"HSE06": 7.65, "DD-PBE0": 7.67, "r²SCAN": 7.42, "PBEsol": 7.72}, "principal_values_in_HSE06_MHz": [26.2, 3.32, 3.18], "axis_of_b_in_HSE06": "0.68 0.70 0.19", "quadrupole_coupling_eQVzz/h_MHz": {"HSE06": 5.96, "DD-PBE0": 6.04, "r²SCAN": 5.68, "PBEsol": 5.66}, "η_in_HSE06": 0.6}], "agreement_between_methods": {"about": "Each is against HSE06. The overlap is 1 − Σ|s − s′|/Σ(|s| + |s′|) over all atoms, and is 1 where their spins are the same. The counts and the mean are over the shells above that have a principal value of 5 MHz or more in HSE06, and the mean is of the changes' sizes, in the principal value whose axis lies nearest to that of HSE06's largest.", "DD-PBE0": {"overlap_of_the_atoms'_spins": 0.99, "shells_with_the_same_sign_of_a": "7 of 8", "same_strongest_shell": true, "mean_change_in_the_largest_principal_value_percent": 2}, "r²SCAN": {"overlap_of_the_atoms'_spins": 0.99, "shells_with_the_same_sign_of_a": "7 of 8", "same_strongest_shell": true, "mean_change_in_the_largest_principal_value_percent": 5}, "PBEsol": {"overlap_of_the_atoms'_spins": 0.95, "shells_with_the_same_sign_of_a": "8 of 8", "same_strongest_shell": true, "mean_change_in_the_largest_principal_value_percent": 11}}, "host_crystal": {"space_group": "C2/m", "primitive_cell_Å": ["0.0000 2.9100 0.0000", "-1.3533 0.0000 5.4554", "5.9045 -1.4550 -0.0128"], "supercell_matrix": [[4, -1, 0], [1, -1, -2], [3, 2, 1]], "nearest_image_Å": 12.9}, "run_times": ["a rough start in PBEsol or PBEsol+U, an HSE06 relaxation, and the couplings in HSE06 and then in the three other methods, in VASP (192 atoms): 3,077 s on 16 vCPUs (Intel Xeon)."]}